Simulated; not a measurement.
{"formula": "RbSrZnF6", "space_group": "Imma", "property": "relaxed structure and formation energy", "method": {"name": "r²SCAN", "program": "dft", "known_error": "On oxides and halides in our tests, it missed measured formation enthalpies by 0.07 eV per atom and volumes by 1% on average. Its competing phases and elements may have used any of our builds. Put on one zero, their energies agreed within 0.13 meV per atom in nine of ten, but about one magnetic run in fifty ended in another state."}, "notes": ["A learned potential took the relaxation's first steps, and DFT finished it. No distortion of lower symmetry was looked for, except any that an order of spins or orbitals brings, so the crystal may be unstable against one.", "The hull is built from a list of measured and predicted phases of these elements, in the same method. Most of those were relaxed by a learned potential and then loosely by DFT, which in a few left the potential's cell as it was.", "A label such as F1 counts that element's sites, in the structure's order.", "The formation energy is relative to bcc Rb, fcc Sr (ferromagnetic in r²SCAN, unlike the real metal; the moments lower that metal by about 8 meV per Sr atom), hcp Zn and F₂ molecules.", "Our list of phases has no other structure of this formula, so none was compared.", "r²SCAN can choose the wrong magnetic order, or give one to a crystal that really has none."], "caution": "Some of these results are doubtful; see the notes after them.", "structure": {"cell": {"a": 7.675, "b": 7.781, "c": 9.874}, "sites": [["Rb", "4e", 0, 0.25, 0.5918], ["Sr", "4a", 0, 0, 0], ["Zn", "4c", 0.25, 0.25, 0.25], ["F", "4e", 0, 0.25, 0.1723], ["F", "4e", 0, 0.25, 0.8665], ["F", "16j", 0.2099, 0.0794, 0.3804]], "relaxed_in": "r²SCAN", "before_relaxation": {"source": "a calculated one from the Alexandria database", "space_group": "Imma", "cell": {"a": 7.798, "b": 7.918, "c": 10.063}, "sites": [["Rb", "4e", 0, 0.25, 0.5946], ["Sr", "4a", 0, 0, 0], ["Zn", "4c", 0.25, 0.25, 0.25], ["F", "4e", 0, 0.25, 0.1756], ["F", "4e", 0, 0.25, 0.8697], ["F", "16j", 0.2136, 0.0769, 0.3828]]}}, "values": {"formation_energy_eV_per_atom": -2.963, "energy_above_hull_meV_per_atom": 25, "cohesive_energy_eV_per_atom": 4.0, "band_gap_eV": 0.52, "gap_is_direct": false, "least_direct_gap_eV": 0.6, "density_g_per_cm3": 3.97, "volume_Å3_per_atom": 16.38, "magnetic_order": "antiferromagnetic", "kind_of_order_is_decided_in_this_method": true, "net_moment_μB_per_formula_unit": 0.0, "dimensions_of_bonding": 3, "is_polar": false, "nearest_neighbours_Å": {"Zn–F": 1.87, "Sr–F": 2.35, "Rb–F": 2.71}, "neighbours": {"Rb": "9 F (1 at 2.71, 4 at 2.95 and 4 at 3.04 Å)", "Sr": "8 F (2 at 2.35, 2 at 2.58 and 4 at 2.59 Å) [distorted SrF₈ hexagonal bipyramid]", "Zn": "6 F (4 at 1.87 and 2 at 2.07 Å) [ZnF₆ octahedron, uneven bonds, angles 84 to 96°]", "F1": "2 Zn at 2.07 Å (136° apart) and 2 Sr at 2.58 Å", "F2": "2 Sr at 2.35 Å (112° apart) and 1 Rb at 2.71 Å", "F3": "1 Zn at 1.87 Å, 1 Sr at 2.59 Å and 2 Rb at 2.95 and 3.04 Å"}, "shortest_distances_of_other_pairs_Å": {"Sr–Zn": 3.68, "Zn–Zn": 3.84, "Rb–Zn": 3.88, "Sr–Sr": 3.89}, "lowest_mixture_of_other_formulas": [{"formula": "SrF2", "space_group": "Fm-3m", "share_of_atoms": 0.333, "formation_energy_eV_per_atom": -4.24, "structure_is_from": "the Materials Project"}, {"formula": "RbZn2F6", "space_group": "Pnma", "share_of_atoms": 0.333, "formation_energy_eV_per_atom": -2.456, "structure_is_by_analogy": true}, {"formula": "Rb2ZnF5", "space_group": "P4/mmm", "share_of_atoms": 0.296, "formation_energy_eV_per_atom": -2.545, "structure_is_from": "Alexandria"}, {"formula": "F2", "space_group": "C2/c", "share_of_atoms": 0.037, "formation_energy_eV_per_atom": -0.048, "structure_is_from": "the Materials Project"}], "energy_above_that_mixture_meV_per_atom": 25}, "notes_on_the_results": {"notes": ["Through its 8 F, Sr shares edges with 2 Sr and 4 Zn. Through its 6 F, Zn shares edges with 4 Sr, and corners with 2 Zn (Zn–F–Zn 136°). That count leaves out Rb.", "The band gap is indirect, from Γ to the zone-boundary point k = (0.5, 0, 0.5). The least direct gap lies at a point near k = (0, 0, 0.37). Here k is in the reciprocal axes of the conventional cell.", "Where a spin is spread over several atoms, as here, the gap in r²SCAN was typically about half of HSE06's in our tests."]}, "run_times": {"relaxation_and_ground_state": ["The learned potential PET-MAD, first guess at the structure, which DFT may not use (18 atoms): 11 s on 4 vCPUs (AMD EPYC).", "r²SCAN single point, 2 runs (18 atoms): 18 s (3×3×3 k-mesh, spin-polarised) and 26 s (108 k-points, light settings) on 4 vCPUs (Intel Xeon).", "r²SCAN single point, 11 runs (spin-polarised): from 9 s (18 atoms, 108 k-points, light settings) to 41 s (36 atoms, 64 k-points, light settings) on 16 vCPUs (Intel Xeon), summing to 4.5 min.", "r²SCAN relaxation (18 atoms, 5×5×5 k-mesh, spin-polarised, 6 steps): 12 s on 16 vCPUs (AMD EPYC).", "r²SCAN single point with band energies, 2 runs (18 atoms, 5×5×5 k-mesh, spin-polarised): 18 s (bands at 43 k-points) and 51 s (bands at 135 k-points) on 16 vCPUs (Intel Xeon).", "Together these used 97 vCPU-minutes."]}}